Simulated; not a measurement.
{"formula": "(NH4)2MnCl4·2H2O", "space_group": "I-42m", "property": "effective masses", "method": {"name": "r²SCAN+U+rVV10 without spin–orbit coupling or phonons, as the bare bands' conductivity masses, averaged over each edge's carriers at 300 K", "program": "The DFT code and BoltzTraP2 26.3.1", "known_error": "We have no test on magnets or on crystals of molecules, whose masses depend strongly on the functional and the U, and whose real carriers often hop as small polarons."}, "notes": ["A carrier's mass is the harmonic mean over directions.", "The distance to the next band is the least at one k-point, among the states within 0.1 eV of the edge.", "The moments are held in their order, which a real crystal may have lost at 300 K. Another order, even of nearly the same energy, can halve or double a heavy mass.", "Values are capped at 50 mₑ. A heavier mass is only rough, and the interpolation's noise can make it far too light.", "These masses can depend strongly on the U, and with the same U two codes differed by a quarter in one of our tests. Real carriers in such a crystal may hop as small polarons, which are left out.", "The remaining notes are on the crystal's structure and ground state.", "In our tests on oxides of divalent Mn or Ni, the gap in r²SCAN with a U was mostly too narrow, by up to 1.8 eV.", "r²SCAN+U+rVV10 can choose the wrong magnetic order, or give one to a crystal that really has none."], "structure": {"cell": {"a": 7.388, "c": 8.132}, "sites": [["N", "4d", 0, 0.5, 0.25], ["H", "8i", 0.0747, 0.0747, 0.3369], ["H", "16j", 0.0747, 0.4142, 0.8234], ["Mn", "2a", 0, 0, 0], ["O", "4e", 0, 0, 0.2655], ["Cl", "8i", 0.2436, 0.2436, 0.9949]], "relaxed_in": "r²SCAN+U+rVV10 (U = 1.7 eV on Mn)", "starting_structure": "a calculated one from the Materials Project"}, "values": {"electron_mass_mₑ": 0.42, "electron_masses_by_direction_mₑ": {"in the ab plane": 0.41, "along c": 0.44}, "electron_density_of_states_mass_mₑ": 0.41, "effective_density_of_conduction_states_at_300_K_per_cm3": 6.6e+18, "distance_to_the_next_conduction_band_of_its_spin_eV": 0.27, "hole_mass_mₑ": 2.8, "hole_masses_by_direction_mₑ": {"in the ab plane": 1.9, "along c": "over 50"}, "hole_density_of_states_mass_mₑ": 4.4, "effective_density_of_valence_states_at_300_K_per_cm3": 2.3e+20, "distance_to_the_next_valence_band_of_its_spin_eV": 0.37}, "ground_state": {"method": "r²SCAN+U+rVV10", "program": "dft", "energy_above_hull_meV_per_atom": 0, "magnetic_order": "antiferromagnetic"}, "notes_on_the_results": {"notes": ["Holes: 1.87 mₑ in the ab plane and 27000 along c, with a harmonic mean of 2.80. Their density-of-states mass, with all bands and valleys, is 4.41 mₑ. At the edge's own wavevector, the next band of its spin lies 0.59 eV lower. Among the states within 0.1 eV of the edge, that vertical distance falls to about 0.37 eV.", "The magnetic cell is twice as large as the crystal's primitive cell. That folds the bands, so the next band can be the same one, brought from another wavevector."]}, "run_times": {"this_property": ["r²SCAN+U+rVV10 single point with band energies, 7 runs (42 atoms, 96 k-points, spin-polarised): from 14 s (bands at 1 k-point) to 1.9 min (bands at 320 k-points) on 16 vCPUs, summing to 6.2 min.", "BoltzTraP2, band interpolation and Boltzmann transport (42 atoms, 8 bands, 271 irreducible k-points): 6 s on 4 vCPUs (Intel Xeon).", "Together these used 99 vCPU-minutes."]}}